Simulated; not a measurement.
{"material": "amorphous SiO₂/largely crystalline HfO₂ with an oxide layer of 75% Dy and 25% Cs", "family": "dipole layers between amorphous silica and largely crystalline hafnia", "design": {"dopant": "Dy", "codopant": "Cs", "share": 25}, "added_cations_1e14_per_cm2": {"Cs": 1.81, "Dy": 5.44}, "method": "Learned potentials made this structure. NEP89 quenched the two films, and PET-MAD relaxed them, and then, with every mass set to 25 u, melted the middle of the stack at 5000 K, held it at 3200 K for 4.5 ps, cooled it to 1400 K in 9 ps and then to 100 K, and relaxed it. r²SCAN in our DFT code at 500 eV (PAW, Γ point, dipole correction) then relaxed it for up to 12 steps, towards 0.12 eV/Å. Atoms tagged 0 stayed where the potentials put them, and those tagged 2 moved as one body. The undoped stacks' and crystalline oxides' values were calculated beforehand in our DFT code, with the same PAW files. A threshold shift is the vacuum step of a blank, which is the same stack with a layer of HfO₂, less this stack's. The learned potential is poor for open 4f shells, so it melted Y in place of Dy, and only the DFT relaxation tells the two apart. There Dy is trivalent, with its 4f electrons held in the core, so their levels are left out of the gap.", "check_against_measurements": "This method missed its check: for six elements, differences between mean shifts were 0.32 V off, where 0.25 was allowed and predicting no change gives 0.44. That supports a large change's direction, and not its size. The other quantities are unchecked. No measured shift was compared for Cs. Measured with Dy alone, in other stacks: about −0.25 V from a 1 nm cap, of which an unknown share reached the interface (Van Elshocht et al., Journal of Vacuum Science and Technology B 27, 209, 2009).", "limits": "There is no silicon channel, gate metal or fixed charge, and the layer was put at the interface by hand. The potentials have no explicit long-range electrostatics. PET-MAD's energies favour large dipoles more than r²SCAN's do, so it probably exaggerates differences between layers. The slab's free faces can set its gap. The melt's height is fixed by an assumed volume for each oxide, which the added thickness mostly repeats.", "note": "This is one small glass. Its step scatters from glass to glass by 0.6 to 1.2 V, depending on the layer, so only the mean of many is a prediction. A state's shares are as our DFT code divides it among the atoms, and another division would give other shares.", "caution": "Some of these results are doubtful; see the notes after them.", "zero_of_the_shifts": "The blank only adds HfO₂ to HfO₂, which should shift nothing, yet its vacuum step lies 0.26 ± 0.05 V from that of the stack with no layer, for an unknown cause. So the zero of these shifts is unsure by about that much, and those from the blank were mostly more negative than the measured ones.", "threshold_shift_of_all_cells_V": {"mean": -0.76, "standard_error": 0.079, "cells": 125, "mean_from_the_stack_with_no_layer": -0.489}, "r2SCAN": {"vacuum_step_hafnia_less_silica_eV": -0.615, "slab_gap_eV": 4.4, "highest_filled_state_shares": {"Si": 0.01, "O": 0.95, "Hf": 0.03, "Dy": 0.01, "Cs": 0.0}, "lowest_empty_state_shares": {"Si": 0.0, "O": 0.44, "Hf": 0.56, "Dy": 0.0, "Cs": 0.0}, "threshold_shift_V": -0.925, "largest_force_left_eV_per_angstrom": 0.061, "dopants": {"Cs": {"effective_coordination_number": 6.9, "oxygen_bond_angstrom": 3.183, "share_of_its_oxygens_on_Si": 0.8, "share_of_its_oxygens_on_Hf": 0.27}, "Dy": {"effective_coordination_number": 5.42, "oxygen_bond_angstrom": 2.261, "share_of_its_oxygens_on_Si": 0.38, "share_of_its_oxygens_on_Hf": 0.69}}, "Si_O_Si_bridges": 43, "oxygens_on_one_Si": 10, "O_O_bonds": 0}, "structure_from_the_learned_potentials": {"cell_angstrom": [10.5, 10.5, 30.0], "elements": "Si O Si O O O O Si Si Si O Si Si O O O O O Si O O O Si Si O O Si O O Si Si O Si O O O O O Si O O Si O O O O O Si Si O O O O Si Si O O O O O O Si Si O O O O Si O Si O O O Hf Hf O Hf Hf O Hf Hf O O O O O O O O O Hf Hf Hf O O O O O O O Hf Hf Hf Hf O O O O Hf O O O Hf O O Hf O O O O O Hf O O O O O Hf O O O O Hf O Hf Hf Hf Hf O O O O O Hf O Dy Cs Dy O Dy O O Dy O Cs Dy O O O Dy O O", "tags": "111110010000110110011101010101100001001110000101001011000001110010111011222111211211211111222111121211121212111112122212112122121112111112111221111111111111111111", "positions_angstrom": [[6.166, 6.496, 9.695], [0.423, 8.644, 13.374], [1.919, 4.284, 10.689], [4.053, 0.895, 12.146], [4.64, 2.113, 9.909], [4.228, 0.771, 6.146], [3.615, 0.023, 8.501], [10.121, 6.011, 10.236], [8.544, 1.323, 6.262], [1.654, 8.799, 6.766], [7.317, 7.693, 6.243], [6.32, 3.353, 6.298], [8.291, 5.404, 13.689], [6.99, 3.195, 10.288], [10.498, 6.438, 8.687], [7.05, 6.498, 13.652], [8.776, 5.108, 10.231], [3.289, 8.769, 6.597], [4.272, 9.977, 7.116], [6.749, 7.078, 11.068], [10.449, 0.88, 12.699], [9.61, 6.372, 13.395], [1.027, 1.058, 5.977], [6.189, 2.142, 9.344], [3.034, 5.487, 8.163], [4.813, 1.031, 15.279], [7.544, 6.204, 6.886], [10.118, 7.416, 11.038], [8.376, 9.32, 8.126], [3.336, 0.75, 15.895], [8.276, 3.775, 11.048], [3.107, 3.1, 7.272], [0.102, 6.146, 7.107], [7.594, 2.522, 5.713], [7.888, 10.376, 5.846], [9.387, 2.623, 11.098], [9.104, 5.886, 6.579], [1.35, 9.315, 8.308], [3.419, 1.709, 10.928], [9.418, 0.133, 10.358], [0.598, 5.056, 11.188], [2.081, 4.222, 7.807], [1.308, 1.248, 7.583], [0.946, 4.78, 6.8], [2.177, 1.953, 5.199], [2.637, 3.082, 11.489], [8.712, 1.345, 7.906], [6.898, 7.749, 12.58], [7.343, 9.203, 6.846], [6.665, 4.953, 6.306], [2.555, 9.913, 15.402], [1.139, 9.95, 5.719], [5.753, 8.792, 12.939], [3.934, 5.841, 9.434], [8.544, 0.18, 9.03], [5.803, 9.532, 7.238], [6.145, 2.661, 7.776], [0.892, 7.412, 6.458], [7.179, 6.339, 8.465], [7.969, 4.284, 12.57], [1.504, 3.726, 9.224], [9.201, 1.11, 11.748], [2.012, 0.276, 8.694], [4.918, 3.121, 5.461], [2.968, 5.56, 10.701], [10.025, 1.533, 5.617], [2.133, 0.901, 10.19], [9.82, 7.816, 12.607], [5.339, 5.065, 9.729], [3.613, 2.255, 5.972], [4.704, 7.301, 9.375], [8.344, 8.513, 12.625], [2.021, 9.563, 22.952], [9.027, 7.892, 24.082], [0.288, 5.455, 22.474], [0.268, 3.515, 21.465], [9.029, 2.555, 21.873], [8.896, 10.39, 16.965], [9.036, 4.466, 22.979], [3.694, 5.084, 18.871], [5.545, 7.772, 20.372], [7.278, 6.647, 24.21], [7.452, 1.13, 17.835], [7.133, 1.0, 21.684], [5.525, 1.5, 23.656], [0.192, 1.116, 17.884], [0.297, 6.22, 20.472], [5.291, 6.732, 18.656], [5.452, 1.414, 19.757], [7.281, 8.856, 20.606], [3.768, 0.164, 23.489], [7.269, 0.164, 23.501], [5.524, 7.9, 24.076], [3.799, 8.832, 20.672], [3.777, 3.524, 21.38], [2.085, 1.54, 19.749], [0.267, 8.844, 20.663], [3.78, 9.086, 24.792], [9.026, 1.456, 20.122], [9.028, 1.496, 23.672], [0.249, 0.266, 19.724], [1.844, 2.525, 17.783], [3.73, 0.126, 19.626], [3.788, 5.458, 22.472], [3.74, 6.201, 20.623], [2.027, 1.5, 23.654], [7.301, 6.22, 20.453], [2.016, 6.993, 22.275], [7.114, 5.234, 18.484], [3.748, 0.943, 21.617], [5.487, 4.177, 19.194], [9.028, 9.688, 18.971], [2.025, 2.543, 21.832], [5.538, 4.472, 22.969], [7.287, 3.522, 21.431], [0.267, 0.162, 23.499], [5.518, 6.992, 22.27], [3.777, 6.645, 24.213], [8.994, 4.443, 18.524], [0.273, 9.082, 24.801], [2.256, 6.731, 18.588], [7.322, 0.303, 19.735], [7.267, 9.085, 24.801], [0.582, 6.467, 16.626], [2.037, 4.47, 22.971], [0.278, 6.641, 24.219], [3.572, 0.869, 17.583], [7.293, 5.456, 22.472], [0.43, 0.985, 21.677], [7.511, 9.061, 16.326], [9.263, 1.205, 15.533], [5.526, 9.565, 22.94], [5.808, 8.12, 17.145], [4.091, 7.888, 16.372], [0.318, 5.425, 18.393], [9.062, 7.774, 20.265], [5.526, 2.543, 21.817], [2.024, 7.895, 24.081], [2.13, 1.861, 15.726], [2.024, 9.454, 18.935], [9.281, 7.016, 18.454], [9.03, 6.989, 22.274], [9.021, 9.559, 22.955], [2.015, 7.756, 20.333], [6.906, 3.802, 17.031], [0.526, 0.123, 14.563], [1.834, 4.635, 14.478], [9.062, 7.198, 16.157], [7.727, 0.961, 12.417], [1.978, 8.252, 16.881], [10.337, 9.133, 16.22], [3.597, 3.652, 17.387], [8.924, 3.153, 16.616], [6.967, 0.696, 9.482], [2.857, 8.62, 11.695], [5.837, 0.42, 13.289], [8.688, 4.859, 15.137], [1.869, 4.19, 19.177], [7.086, 6.545, 16.942], [5.474, 2.4, 17.66], [0.517, 3.799, 17.025], [5.528, 9.411, 18.794]]}, "structure_after_r2SCAN": {"cell_angstrom": [10.5, 10.5, 30.0], "elements": "Si O Si O O O O Si Si Si O Si Si O O O O O Si O O O Si Si O O Si O O Si Si O Si O O O O O Si O O Si O O O O O Si Si O O O O Si Si O O O O O O Si Si O O O O Si O Si O O O Hf Hf O Hf Hf O Hf Hf O O O O O O O O O Hf Hf Hf O O O O O O O Hf Hf Hf Hf O O O O Hf O O O Hf O O Hf O O O O O Hf O O O O O Hf O O O O Hf O Hf Hf Hf Hf O O O O O Hf O Dy Cs Dy O Dy O O Dy O Cs Dy O O O Dy O O", "tags": "111110010000110110011101010101100001001110000101001011000001110010111011222111211211211111222111121211121212111112122212112122121112111112111221111111111111111111", "positions_angstrom": [[6.149, 6.476, 9.679], [0.366, 8.426, 13.3], [1.912, 4.267, 10.685], [4.055, 0.862, 12.123], [4.607, 2.08, 9.875], [4.228, 0.771, 6.146], [3.615, 0.023, 8.501], [10.081, 5.939, 10.199], [8.544, 1.323, 6.262], [1.654, 8.799, 6.766], [7.317, 7.693, 6.243], [6.32, 3.353, 6.298], [8.093, 5.236, 13.575], [6.969, 3.126, 10.204], [10.498, 6.438, 8.687], [6.888, 6.372, 13.608], [8.799, 4.966, 10.099], [3.289, 8.769, 6.597], [4.272, 9.977, 7.116], [6.762, 7.014, 11.051], [10.379, 0.779, 12.719], [9.431, 6.193, 13.374], [1.027, 1.058, 5.977], [6.15, 2.078, 9.308], [3.034, 5.487, 8.163], [4.531, 0.66, 15.213], [7.544, 6.204, 6.886], [9.924, 7.308, 11.023], [8.376, 9.32, 8.126], [3.033, 0.287, 15.734], [8.253, 3.681, 10.941], [3.107, 3.1, 7.272], [0.102, 6.146, 7.107], [7.594, 2.522, 5.713], [7.888, 10.376, 5.846], [9.374, 2.554, 11.108], [9.104, 5.886, 6.579], [1.35, 9.315, 8.308], [3.41, 1.684, 10.918], [9.402, 0.092, 10.356], [0.584, 5.033, 11.174], [2.081, 4.222, 7.807], [1.308, 1.248, 7.583], [0.946, 4.78, 6.8], [2.177, 1.953, 5.199], [2.635, 3.06, 11.478], [8.712, 1.345, 7.906], [6.813, 7.659, 12.569], [7.343, 9.203, 6.846], [6.665, 4.953, 6.306], [2.302, 9.437, 15.243], [1.139, 9.95, 5.719], [5.658, 8.705, 12.874], [3.926, 5.833, 9.442], [8.544, 0.18, 9.03], [5.803, 9.532, 7.238], [6.145, 2.661, 7.776], [0.892, 7.412, 6.458], [7.179, 6.339, 8.465], [7.79, 4.206, 12.401], [1.505, 3.716, 9.217], [9.156, 1.039, 11.75], [2.012, 0.276, 8.694], [4.918, 3.121, 5.461], [2.96, 5.537, 10.701], [10.025, 1.533, 5.617], [2.117, 0.889, 10.19], [9.697, 7.643, 12.608], [5.328, 5.045, 9.71], [3.613, 2.255, 5.972], [4.694, 7.292, 9.38], [8.256, 8.407, 12.71], [1.609, 8.913, 22.694], [8.615, 7.242, 23.824], [-0.124, 4.805, 22.216], [-0.146, 2.885, 21.204], [8.619, 1.915, 21.63], [8.459, 9.909, 16.729], [8.624, 3.816, 22.721], [3.306, 4.552, 18.59], [5.131, 7.164, 20.138], [6.866, 5.997, 23.952], [7.015, 0.594, 17.62], [6.745, 0.372, 21.439], [5.113, 0.85, 23.398], [-0.184, 0.573, 17.608], [-0.106, 5.618, 20.221], [4.866, 6.175, 18.4], [5.048, 0.85, 19.547], [6.863, 8.256, 20.345], [3.356, -0.486, 23.231], [6.857, -0.486, 23.243], [5.112, 7.25, 23.818], [3.388, 8.222, 20.424], [3.368, 2.885, 21.14], [1.661, 0.979, 19.524], [-0.145, 8.254, 20.409], [3.367, 8.436, 24.534], [8.617, 0.873, 19.855], [8.616, 0.846, 23.414], [-0.159, -0.318, 19.453], [1.447, 2.004, 17.589], [3.329, -0.463, 19.399], [3.376, 4.809, 22.214], [3.339, 5.583, 20.374], [1.614, 0.85, 23.396], [6.891, 5.617, 20.191], [1.604, 6.343, 22.017], [6.708, 4.683, 18.217], [3.326, 0.304, 21.367], [5.089, 3.619, 18.925], [8.613, 9.126, 18.709], [1.61, 1.908, 21.584], [5.126, 3.822, 22.711], [6.876, 2.893, 21.175], [-0.146, -0.488, 23.241], [5.106, 6.342, 22.012], [3.365, 5.995, 23.955], [8.594, 3.914, 18.241], [-0.139, 8.432, 24.543], [1.868, 6.194, 18.344], [6.909, -0.282, 19.487], [6.855, 8.435, 24.543], [0.21, 5.979, 16.414], [1.625, 3.82, 22.713], [-0.134, 5.991, 23.961], [3.184, 0.372, 17.41], [6.88, 4.806, 22.214], [0.002, 0.351, 21.423], [7.081, 8.571, 16.114], [8.789, 0.739, 15.303], [5.114, 8.915, 22.682], [5.384, 7.58, 16.896], [3.688, 7.263, 16.099], [-0.067, 4.888, 18.14], [8.65, 7.185, 20.047], [5.118, 1.907, 21.57], [1.611, 7.245, 23.823], [1.802, 1.365, 15.516], [1.616, 8.9, 18.696], [8.906, 6.47, 18.234], [8.618, 6.339, 22.016], [8.609, 8.909, 22.697], [1.601, 7.165, 20.104], [6.507, 3.284, 16.734], [0.257, -0.195, 14.544], [1.688, 4.191, 14.381], [8.687, 6.76, 16.02], [7.661, 0.895, 12.358], [1.588, 7.741, 16.647], [9.948, 8.673, 16.025], [3.197, 3.124, 17.128], [8.543, 2.722, 16.304], [6.941, 0.644, 9.439], [2.793, 8.579, 11.771], [5.794, 0.306, 13.276], [8.387, 4.56, 14.985], [1.483, 3.646, 18.935], [6.698, 6.051, 16.742], [5.098, 1.865, 17.447], [0.142, 3.278, 16.775], [5.094, 8.855, 18.547]]}, "notes_on_the_results": {"known_limit": "Where our DFT code holds a lanthanide's 4f shell in the core, it uses pslibrary's PAW files with an added f projector. That projector was set by agreement with VASP, so a repeat in VASP isn't wholly independent. "}, "run_times": ["melt and quench of 2 cells with the learned potential PET-MAD, 64 runs (162 atoms): 1,912 to 5,877 s each on 4 vCPUs (AMD EPYC, Intel Xeon).", "r²SCAN relaxation in our DFT code, 126 runs (162 atoms): 134 to 1,678 s each on 16 vCPUs (AMD EPYC, Intel Xeon).", "HSE06 single point in our DFT code, 4 runs (162 atoms): 499 to 772 s each on 16 vCPUs (AMD EPYC)."]}